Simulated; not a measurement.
{"formula": "Sc2Ni3Pd3", "space_group": "Pmmm", "property": "Bader charges", "method": {"name": "r²SCAN, with Bader's analysis of the density", "program": "our DFT code", "known_error": "In our tests on over 100 crystals, our DFT code's and VASP's mean charges of an element differed by 0.01 e in the median, and by about 0.3 e at most, in perchlorates, where our DFT code's match a calculation with all the electrons."}, "notes": ["Sites are numbered by element in the order of the structure's list, and are given only where an element's atoms differ by 0.05 e or more.", "A Bader charge is not an oxidation state: in a salt it's usually smaller, and in an alloy it also counts how the atoms share the space.", "Our own script averages the atoms' charges, and gives any maximum of the density on a bond between two like atoms of a non-metal or metalloid to those atoms.", "Electrons between the atoms, as in an electride, count as an atom's unless the density has a maximum there."], "caution": "The crystal's structure or ground state is in some doubt; see the notes after the results.", "values": {"mean_charges_e": {"Sc": 1.59, "Ni": -0.32, "Pd": -0.74}, "charges_of_unlike_sites_e": {"Ni1": -0.39, "Ni2": -0.28, "Pd1": -0.85, "Pd2": -0.68, "Pd3": -0.68}, "mean_basin_volumes_Å3": {"Sc": 9.6, "Ni": 13.7, "Pd": 17.6}}, "structure": {"cell": {"a": 3.863, "b": 3.869, "c": 7.553}, "sites": [["Sc", "2q", 0, 0, 0.2453], ["Ni", "1e", 0, 0.5, 0], ["Ni", "2t", 0.5, 0.5, 0.2415], ["Pd", "1b", 0.5, 0, 0], ["Pd", "1d", 0.5, 0, 0.5], ["Pd", "1g", 0, 0.5, 0.5]], "relaxed_in": "r²SCAN", "starting_structure": "a calculated one from the Alexandria database"}, "ground_state": {"method": "r²SCAN", "program": "our DFT code", "energy_above_hull_meV_per_atom": 53, "magnetic_order": "ferromagnetic"}, "notes_on_the_results": {"notes": ["The remaining notes are on the crystal's structure and ground state.", "DFT often gives a metal weak moments that the real one lacks, so this one's may not be real."]}, "run_times": {"this_property": ["Our DFT code, r²SCAN single point with Bader charges (8 atoms, 800 k-points, spin-polarised): 39 s on 16 vCPUs (AMD EPYC)."]}}